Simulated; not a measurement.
{"formula": "(ClO2)NbF6", "space_group": "Pmmn", "property": "spin–orbit splittings at the band edges", "method": {"name": "r²SCAN with spin–orbit coupling", "program": "dft", "known_error": "In our tests on 11 semiconductors with no atom heavier than tellurium, r²SCAN's split-off energies were typically 5% under the measured ones (in Carrier and Wei, arXiv:cond-mat/0403409), while its gaps are usually too narrow, and its spin splittings have had only one test against measurement (Sakano et al., arXiv:1205.3005)."}, "notes": ["The bands, and so the gap, were made self-consistent with spin–orbit coupling, with no atom moved.", "The crystal has an inversion, which with time reversal keeps every level twofold, so no band's spins are split.", "Coordinates of k are in the reciprocal axes of the conventional cell.", "The remaining notes are on the crystal's structure and ground state.", "In a wide-gap oxide of Ti, V, Nb, Ta, Mo or W, the gap in r²SCAN+rVV10 is typically 0 to 15% below the measured edge of absorption, by our tests."], "structure": {"origin_choice": 2, "cell": {"a": 7.01, "b": 7.129, "c": 5.702}, "sites": [["Nb", "2a", 0.25, 0.25, 0.009], ["Cl", "2b", 0.25, 0.75, 0.372], ["O", "4e", 0.25, 0.5806, 0.5008], ["F", "4e", 0.25, -0.0157, 0.0038], ["F", "4f", 0.055, 0.25, 0.2327], ["F", "4f", 0.0643, 0.25, 0.7535]], "relaxed_in": "r²SCAN+rVV10", "starting_structure": "a calculated one, made by putting other elements into a structure from the Materials Project or the Crystallography Open Database and relaxing it with the learned potential PET-OMat"}, "values": {"r²SCAN_gap_without_the_coupling_eV": 3.0, "r²SCAN_gap_with_the_coupling_eV": 3.0, "valence_top_at": "zone-boundary point k = (0.5, 0.5, 0)", "conduction_bottom_at": "near k = (0.46, 0, 0.5)", "valence_spin_splitting_meV": 0, "valence_spin_splitting_coefficient_α_eV_Å": 0, "conduction_spin_splitting_meV": 0, "conduction_spin_splitting_coefficient_α_eV_Å": 0}, "ground_state": {"method": "r²SCAN+rVV10", "program": "dft", "energy_above_hull_meV_per_atom": 0, "magnetic_order": "none"}, "notes_on_the_results": {"notes": ["Without the coupling, neither edge is a threefold level that lies clear of the other bands, so no split-off energy is given."]}, "run_times": {"this_property": ["r²SCAN single point, 2 runs (20 atoms): 22 s (36 k-points) and 23 s (128 k-points) on 4 vCPUs (Intel Xeon).", "r²SCAN single point with band energies, 2 runs (20 atoms, 36 k-points): 9 s (bands at 72 k-points) and 10 s (bands at 56 k-points) on 16 vCPUs (Intel Xeon).", "r²SCAN single point with band energies, 3 runs (20 atoms, 36 k-points): from 13 s (bands at 8 k-points) to 26 s (bands at 12 k-points) on 4 vCPUs (Intel Xeon), summing to 64 s.", "r²SCAN+SOC single point with band energies (20 atoms, 36 k-points, with a search for the band edges over many further k-points): 16 s on 16 vCPUs (Intel Xeon).", "Together these used 17 vCPU-minutes."]}}